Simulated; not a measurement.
{"formula": "MnIn(BF4)F2", "space_group": "C2", "property": "surface energy and band edges", "of": {"face": "(0 0 1)", "termination": "half a plane of In, with F at 1.43 Å beneath it as cut"}, "method": {"name": "r²SCAN+U (U = 1.7 eV on Mn) on a slab", "program": "dft"}, "notes": ["The cut leaves half of one plane on each side, and a face that ends in a whole plane can have very different values.", "The cut breaks 3.9 In–F (2.27 Å) bonds per nm², for the two new faces together.", "With a U, the d or f electrons at a face may have several states, and no other was sought.", "The slab is bare and stoichiometric. A learned potential (PET-OMat) chose its cut and starting positions, from which r²SCAN+U relaxed it, with its middle held.", "The remaining notes are on the crystal's structure and ground state.", "In our tests on five chlorides and bromides, the gap in r²SCAN with a U was up to 1.5 eV too narrow. We have tested no fluoride, whose gap may be several eV too narrow.", "r²SCAN+U can choose the wrong magnetic order, or give one to a crystal that really has none."], "caution": "Some of these results are doubtful; see the notes after them.", "structure": {"cell": {"a": 5.193, "b": 9.758, "c": 6.492, "beta": 103.93}, "sites": [["Mn", "2a", 0, 0, 0], ["In", "2b", 0, 0.6518, 0.5], ["B", "2a", 0, 0.3004, 0], ["F", "4c", 0.1141, 0.214, 0.8731], ["F", "4c", 0.1992, 0.3829, 0.1244], ["F", "4c", 0.2428, 0.4958, 0.7261]], "relaxed_in": "r²SCAN+U (U = 1.7 eV on Mn)", "starting_structure": "a calculated one from the Alexandria database", "slab": {"atoms": 54, "thickness_A": 18.9, "surface_cell": {"a": 5.19, "b": 9.76, "gamma": 90.0}}}, "values": {"surface_energy_J_per_m2": null, "ionisation_energy_eV": null, "electron_affinity_eV": null}, "ground_state": {"method": "r²SCAN+U", "program": "dft", "energy_above_hull_meV_per_atom": 120, "magnetic_order": "ferromagnetic", "kind_of_order_is_decided_in_this_method": false}, "notes_on_the_results": {"notes": ["More than 3.5 Å below the face, neighbouring atoms move 1.5 Å against each other as the slab relaxes, so it may no longer be a piece of this crystal. So its figures are unreliable, and none is given as a value.", "The remaining notes are on the crystal's structure and ground state.", "The magnetic order is undecided, since the lowest states are too close to rank with confidence.", "The gap depends on the order: in r²SCAN+U and on the same k-points, another state, with opposed spins and no net moment, has a gap that is 0.08 eV wider."], "on_the_method": {"known_error": "None applies, since it gives no value."}}, "run_times": {"this_property": ["The learned potential PET-OMat, first guess at the structure, which DFT may not use (9 atoms): 9 s on 4 vCPUs (AMD EPYC).", "The learned potential PET-OMat, screening and relaxations of candidate slabs, 5 runs (at most 96 atoms): from 1.7 min (1 face) to 6.8 min (13 faces) on 16 vCPUs (AMD EPYC), summing to 14 min.", "r²SCAN+U single point, 18 runs (spin-polarised): from 12 s (18 atoms, 48 k-points) to 63 min (108 atoms, 30 k-points, cell with vacuum) on 16 vCPUs, summing to 2.6 h.", "r²SCAN+U single point, 3 runs (9 atoms, spin-polarised): from 28 s (108 k-points) to 31 s (72 k-points) on 4 vCPUs (Intel Xeon), summing to 89 s.", "r²SCAN+U relaxation in a fixed cell, 2 runs (8 k-points, spin-polarised, cell with vacuum): 74 s (36 atoms, 7 steps) and 5.0 min (54 atoms, 12 steps) on 16 vCPUs (Intel Xeon).", "r²SCAN+U single point with band energies (54 atoms, 12 k-points, bands at 18 k-points, spin-polarised, cell with vacuum): 2.2 min on 16 vCPUs (Intel Xeon).", "r²SCAN+U single point with band energies, 2 runs (9 atoms, bands at 1 k-point, spin-polarised): 18 s (36 k-points) and 19 s (48 k-points) on 4 vCPUs (Intel Xeon).", "HSE06 single point with band energies (9 atoms, 36 k-points, bands at 2 k-points, spin-polarised): 39 s on 16 vCPUs (Intel Xeon).", "Together these used 48 vCPU-hours.", "These runs were for 6 cuts of its faces together."]}}